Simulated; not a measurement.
{"material": "amorphous Mo₇₉W₂₁", "family": "amorphous metals", "design": {"base": "Mo", "second": "W", "second_percent": 21, "third": null, "third_percent": 0, "fourth": null, "fourth_percent": 0}, "nominal_atomic_percent": {"Mo": 79.0, "W": 21.0}, "method": "One cell of this glass, which learned potentials quenched from the melt and DFT then relaxed. One cell's values scatter about the glass's. So fast a quench leaves more disorder than a real glass has, and the composition may really crystallise or unmix. VASP then calculated the cells in r²SCAN at one k-point, without spin. A cell counts as relaxed if no force is over 0.15 eV/Å. For the moduli, our DFT code relaxed the atoms of this cell further, to a tolerance of 0.01 eV/Å, in r²SCAN at one k-point, at VASP's volume and with spin treated as in VASP. No atom moved by more than 0.04 Å. Our DFT code then relaxed the atoms again under each of six strains, at ±1%. A cell gives no moduli if an atom then moves by over 0.15 Å. One k-point is coarse for a metal, so a finer mesh could move the moduli either way. The moduli are Voigt's averages, an upper bound. Neighbours are counted within the mean of their solid-angle shells, and their means are over the atoms. The mean bond length averages each kind of bond's median. The formation energy is from the elements' crystals and molecules, whose runs had their own cutoff and k-meshes, with no correction.", "check_against_measurements": {"summary": "Against measurements on amorphous metals, this method's mean error, and its root-mean-square error in a change, were: density 3% high and 9% (31 cases); Young's modulus 9% low and 17% (58 cases, and 2 with no value). Over amorphous materials of all sorts, they were 1% high and 2% for 50 bond lengths, and 1% high and 13% for 53 coordination numbers. No formation energy or thermal conductivity was compared. Magnetisations were compared almost only for alloys rich in Fe, Co and Ni. The spins start parallel, so a dilute alloy can keep a moment here and really be no ferromagnet, as Co₄₅Y₅₅ did, with 0.12 T. Moduli for which DFT relaxed the atoms under strain, as here, weren't compared with measurements. In those that were, a learned potential proposed how the atoms shift, which relaxes them less fully, and so gives stiffer values. So this record's method is probably further below measured moduli, on average, than that comparison shows.", "properties": {"density": {"bar": "missed, with an error in a change of 9%, against a bar of 5.5% and 80% for predicting no change", "least_change_taken_as_resolved": "10%"}, "Young's modulus": {"bar": "unchecked", "least_change_taken_as_resolved": "22%"}}}, "atoms_in_the_cell": {"Mo": 79, "W": 21}, "density_g_per_cm3": 11.754, "youngs_modulus_gpa": 152.754, "mean_coordination": 13.0, "mean_bond_length_angstrom": 2.895, "formation_energy_ev_per_atom": 0.347, "bulk_modulus_gpa": 251.332, "shear_modulus_gpa": 54.606, "failures": [], "structure_from_the_learned_potential": {"cubic_cell_side_angstrom": 11.736, "positions_angstrom": {"Mo": [[3.714, 0.9, 10.836], [1.646, 3.782, 6.451], [10.722, 9.643, 4.794], [4.126, 7.882, 5.788], [7.359, 6.089, 10.788], [1.381, 8.962, 7.029], [5.54, 9.687, 3.497], [0.407, 5.169, 4.215], [6.311, 0.646, 2.824], [10.823, 6.941, 6.182], [5.797, 11.106, 10.2], [1.708, 4.642, 8.974], [10.868, 5.385, 1.511], [4.251, 2.556, 1.45], [3.473, 10.32, 5.923], [8.309, 1.647, 4.526], [1.495, 6.656, 2.437], [7.64, 9.8, 8.438], [11.618, 7.188, 9.004], [6.009, 4.27, 0.087], [3.876, 4.126, 10.216], [2.617, 1.9, 8.735], [4.694, 6.671, 10.459], [8.824, 7.841, 0.6], [6.249, 9.571, 6.037], [9.971, 3.306, 3.042], [11.337, 3.729, 10.523], [6.368, 7.271, 7.685], [7.64, 0.899, 9.005], [1.509, 8.057, 4.621], [2.014, 10.34, 11.651], [11.119, 11.138, 0.066], [2.049, 2.916, 11.523], [8.103, 8.441, 3.211], [10.876, 0.233, 3.0], [10.025, 5.903, 10.895], [1.453, 6.427, 6.885], [3.564, 0.471, 3.695], [9.694, 1.634, 10.568], [4.369, 9.42, 11.291], [6.879, 10.194, 1.225], [10.474, 0.563, 5.769], [10.774, 7.623, 3.063], [1.234, 3.802, 2.043], [9.384, 5.977, 4.213], [2.347, 7.921, 9.657], [10.525, 3.741, 5.635], [8.535, 8.275, 6.01], [0.46, 9.828, 9.515], [8.967, 3.577, 0.389], [3.565, 5.185, 1.17], [8.895, 6.97, 8.573], [8.28, 5.261, 6.8], [4.633, 8.988, 8.373], [1.341, 5.701, 11.365], [0.823, 0.771, 10.251], [7.682, 4.182, 4.558], [9.733, 9.904, 1.779], [0.021, 8.085, 0.146], [3.162, 9.581, 2.676], [8.279, 10.853, 4.013], [5.831, 7.387, 1.265], [10.36, 9.409, 7.497], [5.176, 0.195, 7.781], [1.26, 10.961, 4.446], [10.166, 11.579, 8.829], [0.089, 2.175, 7.877], [6.673, 6.929, 4.54], [8.06, 5.668, 1.94], [4.241, 3.316, 7.204], [2.898, 1.152, 6.196], [5.433, 4.949, 2.925], [11.331, 2.1, 1.037], [8.107, 11.5, 6.627], [8.444, 10.952, 11.088], [8.306, 3.772, 9.478], [5.543, 5.172, 5.937], [5.756, 0.317, 5.321], [8.819, 0.882, 1.623]], "W": [[5.371, 2.731, 4.484], [2.89, 10.798, 8.881], [10.814, 4.788, 8.099], [4.492, 11.508, 1.213], [1.776, 0.671, 1.704], [9.281, 2.342, 7.455], [2.844, 7.772, 0.648], [9.759, 8.936, 10.163], [6.104, 4.874, 8.727], [3.775, 6.08, 7.889], [2.934, 3.039, 3.732], [6.8, 2.637, 6.957], [0.654, 9.575, 2.215], [6.816, 1.461, 0.035], [5.594, 2.352, 9.556], [0.629, 1.93, 4.571], [6.787, 8.57, 10.51], [4.109, 7.128, 3.237], [7.141, 3.052, 2.272], [3.064, 5.373, 4.918], [0.827, 11.507, 7.166]]}}, "structure_relaxed_by_dft": {"cubic_cell_side_angstrom": 11.736, "positions_angstrom": {"Mo": [[3.705, 0.914, 10.882], [1.607, 3.736, 6.443], [10.736, 9.644, 4.784], [4.148, 7.834, 5.833], [7.36, 6.056, 10.871], [1.416, 8.965, 7.021], [5.528, 9.66, 3.555], [0.378, 5.191, 4.177], [6.377, 0.622, 2.855], [10.809, 6.977, 6.153], [5.794, 11.122, 10.152], [1.587, 4.632, 8.976], [10.806, 5.51, 1.499], [4.331, 2.48, 1.506], [3.464, 10.255, 5.949], [8.375, 1.624, 4.518], [1.521, 6.643, 2.412], [7.646, 9.838, 8.47], [11.612, 7.241, 8.965], [5.957, 4.204, 0.083], [3.779, 4.184, 10.112], [2.572, 1.913, 8.752], [4.801, 6.665, 10.48], [8.848, 7.805, 0.616], [6.272, 9.563, 6.038], [10.025, 3.348, 2.967], [11.334, 3.701, 10.538], [6.396, 7.265, 7.644], [7.617, 0.939, 8.964], [1.508, 8.051, 4.602], [2.062, 10.317, 11.701], [11.14, 11.142, 0.09], [2.069, 2.923, 11.526], [8.079, 8.436, 3.189], [10.88, 0.246, 3.01], [10.012, 5.932, 10.817], [1.426, 6.392, 6.823], [3.614, 0.441, 3.714], [9.689, 1.65, 10.525], [4.421, 9.4, 11.277], [6.907, 10.155, 1.196], [10.466, 0.54, 5.836], [10.763, 7.647, 3.083], [1.174, 3.865, 2.019], [9.362, 5.97, 4.193], [2.399, 7.804, 9.624], [10.563, 3.72, 5.614], [8.557, 8.298, 5.997], [0.518, 9.784, 9.563], [8.973, 3.618, 0.375], [3.592, 5.084, 1.149], [8.906, 6.985, 8.558], [8.27, 5.295, 6.806], [4.6, 8.949, 8.375], [1.286, 5.753, 11.362], [0.822, 0.778, 10.253], [7.735, 4.114, 4.605], [9.74, 9.902, 1.764], [0.072, 8.096, 0.155], [3.172, 9.572, 2.753], [8.296, 10.855, 4.001], [5.862, 7.37, 1.307], [10.352, 9.442, 7.492], [5.072, 0.265, 7.813], [1.25, 11.007, 4.446], [10.183, 11.585, 8.875], [11.735, 2.156, 7.898], [6.719, 6.871, 4.529], [8.048, 5.662, 1.911], [4.139, 3.31, 7.121], [2.906, 1.121, 6.175], [5.436, 4.945, 2.936], [11.349, 2.017, 0.997], [8.13, 11.457, 6.632], [8.443, 11.01, 11.097], [8.26, 3.822, 9.465], [5.504, 5.212, 5.887], [5.767, 0.34, 5.34], [8.83, 0.903, 1.587]], "W": [[5.322, 2.757, 4.453], [2.907, 10.814, 8.913], [10.761, 4.824, 8.102], [4.493, 11.416, 1.256], [1.819, 0.681, 1.669], [9.217, 2.389, 7.412], [2.967, 7.677, 0.618], [9.79, 8.96, 10.18], [6.029, 4.881, 8.679], [3.716, 6.107, 7.893], [2.855, 2.968, 3.723], [6.702, 2.705, 6.963], [0.668, 9.57, 2.25], [6.797, 1.454, 0.059], [5.578, 2.395, 9.579], [0.549, 1.933, 4.585], [6.843, 8.558, 10.469], [4.127, 7.148, 3.262], [7.178, 3.082, 2.306], [3.023, 5.309, 4.825], [0.831, 11.503, 7.203]]}}, "run_times": ["tight r²SCAN relaxation in our DFT code, 5 runs (100 atoms): 31 to 83 s each on 16 vCPUs (AMD EPYC).", "r²SCAN relaxations in our DFT code at a strain of each sign, 15 runs (100 atoms): 59 to 236 s each on 16 vCPUs (AMD EPYC, Intel Xeon)."]}